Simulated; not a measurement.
{"formula": "Ca2MgO3", "space_group": "P-3m1", "property": "effective masses", "method": {"name": "r²SCAN without spin–orbit coupling or phonons, as the bare bands' conductivity masses, averaged over each edge's carriers at 300 K", "program": "The DFT code and BoltzTraP2 26.3.1", "known_error": "In our tests against HSE06 with spin–orbit coupling, r²SCAN's mean masses were 8% off for the electrons of 12 semiconductors and 13% off for the holes of nine, which were mostly too light."}, "notes": ["A carrier's mass is the harmonic mean over directions.", "The distance to the next band is the least at one k-point, among the states within 0.1 eV of the edge.", "The remaining notes are on the crystal's structure and ground state.", "The gap in r²SCAN is typically 20 to 30% too narrow, by our tests."], "values": {"electron_mass_mₑ": 0.71, "electron_masses_by_direction_mₑ": {"in the ab plane": 0.61, "along c": 1.0}, "electron_density_of_states_mass_mₑ": 1.6, "effective_density_of_conduction_states_at_300_K_per_cm3": 5.3e+19, "conduction_bottom_at": "M", "distance_to_the_next_conduction_band_eV": 1.8, "hole_mass_mₑ": 1.5, "hole_masses_by_direction_mₑ": {"in the ab plane": 2.0, "along c": 1.0}, "hole_density_of_states_mass_mₑ": 1.5, "effective_density_of_valence_states_at_300_K_per_cm3": 4.5e+19, "valence_top_at": "Γ", "distance_to_the_next_valence_band_eV": 0.04}, "structure": {"cell": {"a": 3.257, "c": 7.999}, "sites": [["Ca", "2d", "1/3", "2/3", 0.323], ["Mg", "1a", 0, 0, 0], ["O", "1b", 0, 0, 0.5], ["O", "2d", "1/3", "2/3", 0.8536]], "relaxed_in": "r²SCAN", "starting_structure": "a calculated one from the Open Quantum Materials Database"}, "ground_state": {"method": "r²SCAN", "program": "dft", "energy_above_hull_meV_per_atom": 80, "magnetic_order": "none"}, "run_times": {"this_property": ["r²SCAN single point with band energies, 5 runs (6 atoms, 144 k-points): from 6 s (bands at 96 k-points) to 11 s (bands at 320 k-points) on 4 vCPUs (AMD EPYC), summing to 43 s.", "BoltzTraP2, band interpolation and Boltzmann transport (6 atoms, 5 bands, 591 irreducible k-points): 10 s on 4 vCPUs (AMD EPYC).", "Together these used 3.5 vCPU-minutes."]}}